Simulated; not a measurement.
{"formula": "Hf2TiNbC4", "space_group": "P2/m", "property": "orbital make-up of the electronic states", "method": {"name": "r²SCAN, with Löwdin's projections of the states", "program": "our DFT code", "known_error": "In our tests on 61 crystals, our DFT code and VASP agreed within 0.05 eV on a centre and 1 point on a share nine times in ten, but another choice of orbitals often changes a share by 10 to 60% of itself, and typically moves a centre by 0.1 eV, or by 0.3 for an early metal's d and 0.7 for a metal's p."}, "notes": ["Our DFT code projects the states on free atoms' orbitals, made orthogonal by Löwdin's method, and our own script averages over energy, so counts and shares are approximate.", "A shell's centre is the mean energy of the middle 80% of its filled states, over all its element's atoms, and its marks are the means around their 10% and 90% points. Its count includes its share of the bonds, so a formally empty shell has one too.", "Energies are from the Fermi level, and states are counted down to −17 eV. A shell may have gaps between its marks, so its centre is a mean and needn't be a level. Weight in a distant band can pull a mark far out, and the centre too.", "Densities of states are of both spins, and are converged to about 5%, except beside narrow peaks and in dips. Those at the Fermi level are averaged over about 0.1 eV, so beside a steep edge they take in its tail.", "The rest of the states lies in shells that aren't named, such as most elements' outer s, or in no orbital, as between the atoms. Most metals' empty p shells aren't projected on, so their neighbours' counts and shares take in part of that weight.", "These states are calculated without spin–orbit coupling, which would split Hf 5d."], "values": {"filled_shells": {"Hf 5d": {"electrons_per_atom": 2.8, "centre_eV": null, "lower_mark_eV": null, "upper_mark_eV": -1.9}, "Ti 3d": {"electrons_per_atom": 2.6, "centre_eV": -3.34, "lower_mark_eV": null, "upper_mark_eV": -1.4}, "Nb 4d": {"electrons_per_atom": 3.8, "centre_eV": null, "lower_mark_eV": null, "upper_mark_eV": -1.9}, "C 2p": {"electrons_per_atom": 3.3, "centre_eV": -3.57, "lower_mark_eV": -5.5, "upper_mark_eV": -1.6}}, "states_at_the_fermi_level_per_eV_per_atom": 0.21, "mean_states_per_eV_per_atom_in_ranges_from_the_fermi_level": {"−1.5 to 0 eV": 0.16, "−0.3 to 0 eV": 0.2, "0 to 0.3 eV": 0.26, "0 to 1.5 eV": 0.32}, "shares_at_the_fermi_level_percent": {"C 2p": 36, "Nb 4d": 21, "Hf 5d": 20, "Ti 3d": 19, "the rest": 4}, "states_at_the_fermi_level_per_eV_per_atom_of_its_element": {"Hf 5d": 0.16, "Ti 3d": 0.32, "Nb 4d": 0.35, "C 2p": 0.15}}, "structure": {"cell": {"a": 5.538, "b": 3.2, "c": 5.543, "beta": 109.45}, "sites": [["Hf", "1a", 0, 0, 0], ["Hf", "1e", 0.5, 0.5, 0], ["Ti", "1f", 0, 0.5, 0.5], ["Nb", "1g", 0.5, 0, 0.5], ["C", "2m", 0.2453, 0, 0.7396], ["C", "2n", 0.2514, 0.5, 0.2589]], "relaxed_in": "r²SCAN", "starting_structure": "a calculated one from the Alexandria database"}, "ground_state": {"method": "r²SCAN", "program": "our DFT code", "energy_above_hull_meV_per_atom": 22, "magnetic_order": "none"}, "notes_on_the_results": {"notes": ["Part of Hf 5d lies far down, among the s bands, which pull its lower mark down to −11.1 eV, and can pull its centre too, which comes out at −4.47 eV, so neither is given as a value.", "Part of Nb 4d lies far down, among the s bands, which pull its lower mark down to −10.1 eV, and can pull its centre too, which comes out at −4.41 eV, so neither is given as a value.", "Part of Ti 3d lies far down, among the s bands, which pull its lower mark down to −8.1 eV, so that isn't given as a value.", "Within 1.5 eV of the Fermi level the density of states, per eV and atom and averaged over about 0.1 eV, is highest (0.39) at +1.00 eV. Within 1.5 eV of the Fermi level it is lowest (0.12) at −0.95 eV."]}, "run_times": {"this_property": ["Our DFT code, r²SCAN single point with density of states (8 atoms, 539 k-points, 3,380-point k-mesh for the density of states): 27 s on 16 vCPUs (AMD EPYC)."]}}